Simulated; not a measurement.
{"formula": "Ni2Si", "space_group": "P6_3/mmc", "property": "relaxed structure and formation energy", "method": {"name": "r²SCAN", "program": "dft", "known_error": "On alloys and other crystals with few anions or none in our tests, it missed measured formation enthalpies by 0.05 eV per atom and volumes by 1.5% on average."}, "notes": ["A learned potential took the relaxation's first steps, and DFT finished it. No distortion of lower symmetry was looked for, except any that an order of spins or orbitals brings, so the crystal may be unstable against one.", "The hull is built from a list of measured and predicted phases of these elements, in the same method. Most of those were relaxed by a learned potential and then loosely by DFT, which in a few left the potential's cell as it was.", "In our tests the cohesive energies of 22 transition metals missed by 0.4 eV per atom on average, and a compound carries its elements' errors in proportion.", "The states at the Fermi level are averaged over about 0.1 eV.", "A label such as Ni1 counts that element's sites, in the structure's order.", "The formation energy is relative to ferromagnetic fcc Ni and diamond Si.", "A real form can lie above another if it is made at high pressure or temperature. DFT can also misrank two forms, as r²SCAN puts rutile above anatase, and hcp Co above bcc."], "structure": {"cell": {"a": 3.87, "c": 4.926}, "sites": [["Ni", "2a", 0, 0, 0], ["Ni", "2c", "1/3", "2/3", 0.25], ["Si", "2d", "1/3", "2/3", 0.75]], "relaxed_in": "r²SCAN", "before_relaxation": {"source": "a calculated one from the Materials Project", "space_group": "P6_3/mmc", "cell": {"a": 3.873, "c": 4.916}, "sites": [["Ni", "2a", 0, 0, 0], ["Ni", "2c", "1/3", "2/3", 0.25], ["Si", "2d", "1/3", "2/3", 0.75]]}}, "values": {"formation_energy_eV_per_atom": -0.479, "energy_above_hull_meV_per_atom": 50, "cohesive_energy_eV_per_atom": 5.14, "band_gap_eV": 0.0, "states_at_fermi_level_per_eV_per_atom": 0.56, "unenhanced_sommerfeld_coefficient_mJ_per_K2_per_mol_of_atoms": 1.32, "density_g_per_cm3": 7.56, "volume_Å3_per_atom": 10.65, "magnetic_order": "none", "dimensions_of_bonding": 3, "is_polar": false, "nearest_neighbours_Å": {"Ni–Si": 2.23, "Ni–Ni": 2.46}, "neighbours": {"Ni1": "8 Ni (2 at 2.46 and 6 at 2.55 Å) and 6 Si at 2.55 Å", "Ni2": "5 Si (3 at 2.23 and 2 at 2.46 Å) and 6 Ni at 2.55 Å", "Si": "11 Ni (3 at 2.23, 2 at 2.46 and 6 at 2.55 Å)"}, "shortest_distances_of_other_pairs_Å": {"Si–Si": 3.33}, "lowest_mixture_of_other_formulas": [{"formula": "Ni5Si2", "space_group": "P6_3cm", "share_of_atoms": 0.583, "formation_energy_eV_per_atom": -0.472, "structure_is_by_analogy": true}, {"formula": "Ni3Si2", "space_group": "Cmcm", "share_of_atoms": 0.417, "formation_energy_eV_per_atom": -0.504, "structure_is_from": "the Materials Project"}], "energy_above_that_mixture_meV_per_atom": 6}, "measured": ["Measured on Ni2Si (Pnma): band gap 0 eV (metallic, no gap).", "Measured: density 7.91 g/cm³ (θ, hexagonal, high-temperature).", "Measured: density 7.88 g/cm³ (θ, hexagonal, X-ray).", "Measured on Ni2Si (orthorhombic, Pnma): formation enthalpy -34.1 kcal/mol (298 K).", "Measured on Ni2Si (anti-PbCl2 type, low-temperature form, Pnma): formation enthalpy -132 kJ/mol (298 K).", "Measured: volume 10.22 Å³/atom (diffraction)."], "notes_on_the_results": {"notes": ["The crystal lies 50 meV per atom above another structure of this formula, a measured one (COD 2310985) in space group Pnma. That structure has a formation energy of −0.529 eV per atom and 10.7 Å³ per atom, and is listed with 12 atoms in its primitive cell. On its own mesh of k-points, that structure's gap is zero in r²SCAN.", "The relaxed crystal is itself among the listed phases, one from the Materials Project, and the Materials Project or the COD lists a sample in its space group.", "No lower state came from starting with parallel or opposed spins."]}, "run_times": {"relaxation_and_ground_state": ["r²SCAN single point, 11 runs: from 3 s (6 atoms, 567 k-points, light settings) to 35 s (12 atoms, 324 k-points, spin-polarised, light settings) on 4 vCPUs, summing to 2.0 min.", "r²SCAN single point, 3 runs (12 atoms, spin-polarised, light settings): from 18 s (350 k-points) to 50 s (432 k-points) on 16 vCPUs, summing to 95 s.", "r²SCAN relaxation (6 atoms, 800 k-points, 5 steps): 26 s on 4 vCPUs (AMD EPYC).", "r²SCAN single point with band energies (6 atoms, 800 k-points, bands at 255 k-points): 12 s on 4 vCPUs (AMD EPYC).", "Together these used 36 vCPU-minutes."]}}